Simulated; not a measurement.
{"title": "Diffusion of Mg through Ru₂Al₃, by Ru vacancies", "series": ["Guests in Ru₂Al₃, on the Ru site", "Mg in intermetallic compounds, on a host atom's site"], "method": "Plane-wave PAW DFT in our DFT code, in a neutral periodic cell of the ideal crystal, of fixed size, at 0 K, with no zero-point energy or spin–orbit coupling. The learned potential PET-MAD-S 1.6 proposed starting structures, and gives none of the values. r²SCAN relaxed them with quicker settings: a 2×2×2 k-mesh, a smearing of 0.2 eV, coarser grids, larger cores for a host's late metals, and plane waves that fade out around 390 eV. r²SCAN's energies are single points at those structures, on a 5×5×5 mesh (interpolated from a coarser one) with that cutoff at 450 eV and a search for lower electronic and magnetic states, and are extrapolated from a smearing of 0.1 eV to none. PBEsol, RPBE and optB86b-vdW gave single points on the coarse mesh, with spin only where r²SCAN has moments and with those structures stretched to each one's own lattice, and take r²SCAN's correction for the mesh.", "search": "The potential found 22 forms and tried 75 paths between them. r²SCAN then made 14 relaxations, screened the saddles that could matter by single points, and made 6 climbing-image elastic bands, from bent starts. No saddle's vibrations were calculated. The search allows one vacancy, within 5.5 Å of the guest, and at most one host atom on a wrong site, so it leaves out clusters of vacancies. This is diffusion through the perfect lattice, while in a real film grain boundaries are often much faster.", "definitions": "The migration barrier is the highest saddle of the lowest path found on which the guest can travel without end, over the defect's lowest form. The pair has to travel as a whole, so the vacancy must also get round the guest, or leave it and come back. A binding energy is positive where the two attract. The activation energies are the highest saddle over the lone guest on its site, with and without the cost of making the vacancy, and hold at low temperature while few guests are paired. But where a vacancy costs less than the binding energy, most guests on these sites are paired in equilibrium, so the one with equilibrium vacancies counts from the pair, and equals the migration barrier. Clusters aren't allowed for. A guest that prefers another sort of site has to pay that difference too. A removed host atom goes to a reservoir at either of two limits. Each is where the host meets that pure element (hexagonal close-packed Ru; face-centred cubic Al) or, if that comes first, where the other element's vacancies cost nothing. Each method has its own limits, which are named as in r²SCAN. These are outer bounds, which ignore antisites, the host's other compounds and any that the guest would form. A relaxation volume is by how much the defect would swell the crystal at a fixed shape (which the bulk modulus also assumes), and directions are on the conventional cell's three axes.", "known_errors": "Against measurements, the main method's activation energies with equilibrium vacancies, taken at a pure element's chemical potential or midway between the two and not at these records' narrower limits, were 51% off on average (2.25 eV, and at worst 101% too high, for Mo in MoSi₂) for 10 cases in TiC, ZrC, NbC, NiAl, MoSi₂, TiSi₂, CoSi₂ and TiN, and 9 were too high. That misses our mark for the values. The other functionals erred alike. The cell's size and the search's limits explain a part. The rest, which wasn't tested, is probably that real samples are off stoichiometry, and diffuse by clusters of defects or along boundaries. So diffusion in a real film may be many decades faster. The barrier wasn't checked apart from the other terms. In tests, a final mesh 1.6 times as dense moved 9 barriers by 0.01 eV on average (0.4% of their size, and 0.03 eV at most), and 21 vacancies' formation energies by 0.03 eV on average (1.4% of their size, and 0.13 eV at most). Cells of twice the size moved 14 barriers by 0.09 eV on average (3.0% of their size, and 0.39 eV at most), and 12 vacancies' formation energies by 0.07 eV on average (2.3% of their size, and 0.29 eV at most). VASP in our DFT code's place moved 7 barriers by 0.01 eV on average (0.3% of their size, and 0.02 eV at most), and 4 vacancies' formation energies by 0.01 eV on average (0.3% of their size, and 0.02 eV at most). The search can miss a lower path or form. Of 53 routes that a test searched again, twice as hard and with other potentials, 4 ended with a saddle or a resting form over 0.1 eV lower, and 2 with one that much higher, by up to 23% of the barrier. Binding energies are less sure in proportion. The denser mesh moved 7 of them by 0.03 eV on average (9% of their size, and 0.06 eV at most), and the larger cells moved 10 by 0.04 eV (10%, and 0.14 eV at most).", "doubts": ["Some of these results are doubtful; see the notes after them."], "host": {"name": "Ru₂Al₃", "structure": "Os₂Al₃ type", "space_group": "I4/mmm (139)", "r²SCAN lattice constants, Å": [3.077, 3.077, 14.287], "r²SCAN bulk modulus, GPa": 194, "supercell": "125 sites, at least 13.01 Å from their images", "formation energy, eV per atom": {"r²SCAN": -0.77, "PBEsol": -0.67, "RPBE": -0.67, "optB86b-vdW": -0.67}, "r²SCAN mean Bader charges, e": {"Ru": -2.96, "Al": 1.98}, "r²SCAN chemical potentials, in eV from the pure elements'": {"Ru-rich": {"Ru": 0.0, "Al": -1.28}, "Al-rich": {"Ru": -1.91, "Al": 0.0}}}, "values": {"migration barrier, eV": {"r²SCAN": 3.24, "PBEsol": 3.19, "RPBE": 2.94, "optB86b-vdW": 3.06}, "vacancy's formation energy, eV": {"against pure Ru": {"r²SCAN": 2.63, "PBEsol": 2.42, "RPBE": 2.33, "optB86b-vdW": 2.38}, "Ru-rich": {"r²SCAN": 2.63, "PBEsol": 2.42, "RPBE": 2.33, "optB86b-vdW": 2.38}, "Al-rich": {"r²SCAN": 0.71, "PBEsol": 0.74, "RPBE": 0.64, "optB86b-vdW": 0.71}}, "activation energy with equilibrium vacancies, eV": {"Ru-rich": {"r²SCAN": 5.48, "PBEsol": 5.24, "RPBE": 4.93, "optB86b-vdW": 5.09}, "Al-rich": {"r²SCAN": 3.56, "PBEsol": 3.56, "RPBE": 3.25, "optB86b-vdW": 3.42}}, "binding energy of the lowest pair, eV": {"r²SCAN": 0.39, "PBEsol": 0.37, "RPBE": 0.34, "optB86b-vdW": 0.35}, "activation energy at a fixed concentration of vacancies, eV": {"r²SCAN": 2.85, "PBEsol": 2.82, "RPBE": 2.6, "optB86b-vdW": 2.71}, "r²SCAN binding energy of a pair 5.3 Å apart, partly with the quicker settings, eV": 0.03, "the path's highest hop that moves the guest": {"in which": "the guest moves 3.27 Å", "its top over the lowest pair, eV": {"r²SCAN": 2.25, "PBEsol": 2.18, "RPBE": 2.05, "optB86b-vdW": 2.11}}, "directions": "That barrier is for travel within the (0 0 1) plane or any equivalent. A vacancy that goes further than 5.5 Å from the guest wasn't tried, and might open more directions at that barrier.", "migration barrier in all three dimensions (an upper bound), eV": {"r²SCAN": 6.56, "PBEsol": 6.47, "RPBE": 5.97, "optB86b-vdW": 6.16}, "agreement": "r²SCAN, PBEsol, RPBE and optB86b-vdW put the migration barrier from 2.94 to 3.24 eV, a spread of 9% of r²SCAN's value."}, "rates": {"about": "Each is log₁₀ of a rate in s⁻¹, as ν exp(−E/kT) with that functional's energy. ν is 4 THz, the frequency in a sine-shaped well of the limiting hop's r²SCAN height, length and mass. That leaves out the entropy and the number of equivalent hops, which can add two or more decades, and an error of 0.1 eV is 0.75 decades at 400 °C.", "one pair's passages over the highest saddle": {"100 °C": {"r²SCAN": -31.1, "PBEsol": -30.5, "RPBE": -27.2, "optB86b-vdW": -28.7}, "400 °C": {"r²SCAN": -11.6, "PBEsol": -11.3, "RPBE": -9.4, "optB86b-vdW": -10.3}, "800 °C": {"r²SCAN": -2.6, "PBEsol": -2.4, "RPBE": -1.2, "optB86b-vdW": -1.8}}}, "the lowest form, in r²SCAN": {"form": "The guest is on a site of Ru, 0.23 Å from its centre. Empty site: Ru (2.8 Å from the guest).", "guest's nearest atoms' distances, Å": {"Al": [2.72, 2.72, 2.72, 2.72, 2.73, 2.73, 2.73, 2.73, 3.17], "Ru": [3.03, 3.03, 3.03, 3.03]}, "guest's moment, μB": 0.0, "relaxation volume, Å³": 6.3, "atoms around the guest (x y z from it, Å)": "Al 1.58 -1.58 1.54; Al 1.58 1.58 1.54; Al -1.58 1.58 1.54; Al -1.58 -1.59 1.54; Al 1.70 -1.69 -1.30; Al 1.70 1.69 -1.30; Al -1.70 -1.69 -1.30; Al -1.70 1.69 -1.30; Ru 3.02 0.00 0.21; Ru 0.00 3.02 0.21; Ru 0.00 -3.02 0.21; Ru -3.02 0.00 0.21; Al 0.00 0.00 3.17"}, "the highest saddle, in r²SCAN": {"on a hop in which": "an atom of Ru moves 3.08 Å", "that atom's nearest atoms' distances, Å": {"Al": [2.34, 2.34, 2.44, 2.44]}, "guest's nearest atoms' distances, Å": {"Al": [2.67, 2.67, 2.72, 2.72, 2.74, 2.74, 2.78, 2.78, 3.29], "Ru": [2.95, 3.06, 3.08, 3.09, 3.09]}, "guest's moment, μB": 0.0, "relaxation volume, Å³": 11.5, "atoms around the guest (x y z from it, Å)": "Al -1.85 1.58 -1.10; Al 1.85 1.58 -1.10; Al -1.70 -1.74 -1.21; Al 1.70 -1.74 -1.21; Al -1.59 1.50 1.65; Al 1.59 1.50 1.65; Al 1.56 -1.63 1.62; Al -1.56 -1.63 1.62; Ru 0.00 2.94 0.28; Ru 0.00 1.47 -2.68; Ru 0.00 -3.07 0.29; Ru -3.07 -0.09 0.35; Ru 3.07 -0.09 0.35; Al 0.00 -0.06 3.29"}, "path": {"about": "Energies here are r²SCAN's with the quicker settings, over form A, which is the lowest with the final ones. These hops can be repeated without end, and each round advances the guest by 3.08 Å along [1 0 0] on average.", "forms": {"A": {"energy, eV": 0.0, "form": "The guest is on a site of Ru, 0.23 Å from its centre. Empty site: Ru (2.8 Å from the guest)."}, "B": {"energy, eV": 0.44, "form": "The guest is on a site of Ru, 0.17 Å from its centre. Empty site: Ru (4.2 Å from the guest)."}, "C": {"energy, eV": 0.06, "form": "The guest is on a site of Ru, 0.21 Å from its centre. Empty site: Ru (3.2 Å from the guest)."}}, "hops": [{"from": "A", "to": "B", "in which": "an atom of Ru moves 3.08 Å", "top, eV": 3.13}, {"from": "B", "to": "C", "in which": "an atom of Ru moves 3.01 Å", "top, eV": 2.43}, {"from": "C", "to": "C", "in which": "the guest moves 3.27 Å", "top, eV": 2.19}, {"from": "C", "to": "B", "in which": "an atom of Ru moves 3.01 Å", "top, eV": 2.43}, {"from": "B", "to": "A", "in which": "an atom of Ru moves 3.08 Å", "top, eV": 3.13}]}, "notes_on_the_results": {"doubts": ["A host atom's hop limits the path, and atoms can take wrong sites well under its top. Cycles with two host atoms on wrong sites weren't tried, so the barrier is an upper bound."]}, "run_times": ["r²SCAN relaxation of the perfect supercell, in our DFT code (125 atoms): 48 s on 16 vCPUs (AMD EPYC).", "r²SCAN single points at the full cutoff, on the fine mesh with a search for lower electronic states, and on the coarse mesh, in our DFT code, 9 runs (124 to 125 atoms): 29 to 44 s each on one H100.", "single points in PBEsol, RPBE, optB86b-vdW, in our DFT code, 4 runs (124 to 125 atoms): 10 to 29 s each on one H100.", "relaxations of a reference crystal or molecule in each functional, in our DFT code, 8 runs (1 to 5 atoms): 5 to 53 s each on 8 vCPUs (AMD EPYC).", "a search for forms and paths with the learned potential PET-MAD-S 1.6, which only proposes structures (124 atoms): 1,489 s on 8 vCPUs (Intel Xeon).", "a stretch of the search for the lowest path, which is many r²SCAN relaxations and elastic bands, in our DFT code (124 atoms): 133 s on one H100.", "a search for single sites' forms with the learned potential PET-MAD-S 1.6, which only proposes structures, 2 runs (124 to 125 atoms): 111 to 248 s each on 4 vCPUs (AMD EPYC, Intel Xeon).", "r²SCAN relaxations of one site, in our DFT code, 2 runs (124 to 125 atoms): 55 to 99 s each on 8 vCPUs (AMD EPYC, Intel Xeon 6975P-C)."]}